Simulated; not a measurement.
{"formula": "SrBi2Ta2O9", "space_group": "Cmc2_1", "property": "Seebeck coefficient against doping and temperature", "of": {"carriers": "electrons"}, "method": {"name": "Boltzmann equation at a constant relaxation time, on HSE06's bands with spin–orbit coupling, as our own script fitted them to its levels and r²SCAN's", "program": "The DFT code and BoltzTraP2 26.3.1", "known_error": "In our only tests with gaps over 1 eV in r²SCAN, on three oxides and TiCoSb, whose gaps reach 2.2 eV, it fell short of all 14 measured coefficients, typically by a third."}, "notes": ["BoltzTraP2 interpolated the bands from 214 k-points that symmetry leaves distinct, and misses further points near the edges by about 2 meV.", "Each mass is that of one parabolic band with as many electrons and the same conductivity or Seebeck coefficient.", "While one sign of carrier conducts, the coefficient depends on how the relaxation time changes with energy, and not on its length. The second set of values has scattering in proportion to the density of states, which in doped crystals missed measurements by more, nearly always falling short, and sometimes had the wrong sign.", "The highest power factor is sought among the dopings of 10¹⁷ to 10²¹ per cm³ that give the coefficient the carriers' own sign, and leave the Fermi level within 0.5 eV of the gap.", "Doping only moves the Fermi level in the static crystal's bands, which is crude at 10²¹ per cm³. Phonon drag and polarons are left out, and whether the crystal can be so doped or so heated isn't calculated."], "caution": "Some of these results are doubtful; see the notes after them.", "values": {"net_doping_per_cm3": [1e+18, 1e+19, 1e+20, 1e+21], "seebeck_coefficient_microvolt_per_K": {"300 K": [-476, -280, -113, -32], "600 K": [-569, -372, -186, -63], "900 K": [-626, -429, -238, -91]}, "seebeck_coefficient_with_scattering_by_density_of_states_microvolt_per_K": {"300 K": [-437, -242, -67, -16], "600 K": [-515, -318, -133, -25], "900 K": [-565, -367, -177, -40]}, "seebeck_coefficient_by_axis_microvolt_per_K": {"a": {"300 K": [-404, -211, -95, -24], "600 K": [-530, -336, -173, -60], "900 K": [-608, -412, -230, -88]}, "b": {"300 K": [-478, -282, -114, -33], "600 K": [-570, -373, -187, -62], "900 K": [-627, -429, -238, -88]}, "c": {"300 K": [-476, -280, -112, -32], "600 K": [-568, -371, -185, -64], "900 K": [-626, -428, -238, -93]}}, "conductivity_over_relaxation_time_1e18_per_ohm_m_s": {"300 K": [0.05, 0.5, 4.8, 35], "600 K": [0.047, 0.47, 4.5, 35], "900 K": [0.043, 0.43, 4.2, 34]}, "conductivity_over_relaxation_time_by_axis_1e18_per_ohm_m_s": {"a": {"300 K": [0.0012, 0.011, 0.06, 0.44], "600 K": [0.00073, 0.0071, 0.058, 0.44], "900 K": [0.00059, 0.0059, 0.054, 0.43]}, "b": {"300 K": [0.075, 0.75, 7.2, 54], "600 K": [0.07, 0.7, 6.8, 53], "900 K": [0.065, 0.65, 6.3, 51]}, "c": {"300 K": [0.075, 0.75, 7.1, 52], "600 K": [0.07, 0.7, 6.7, 51], "900 K": [0.064, 0.64, 6.2, 50]}}, "fermi_level_above_the_conduction_band_bottom_eV": {"300 K": [-0.08, -0.02, 0.08, 0.33], "600 K": [-0.22, -0.1, 0.05, 0.33], "900 K": [-0.38, -0.2, 0.0, 0.31]}, "conductivity_mass_in_electron_masses": {"300 K": [0.56, 0.56, 0.59, 0.8], "600 K": [0.6, 0.6, 0.62, 0.81], "900 K": [0.65, 0.65, 0.67, 0.83]}, "seebeck_mass_in_electron_masses": {"300 K": [0.88, 0.87, 0.9, 1.1], "600 K": [0.9, 0.9, 0.91, 1.1], "900 K": [0.93, 0.94, 0.95, 1.1]}, "highest_power_factor_over_relaxation_time_1e10_W_per_m_K2_s": {"300 K": 6.1, "600 K": 17, "900 K": 30}, "doping_at_that_power_factor_per_cm3": {"300 K": 1e+20, "600 K": 2e+20, "900 K": 4e+20}, "seebeck_coefficient_at_that_power_factor_microvolt_per_K": {"300 K": -105, "600 K": -138, "900 K": -135}, "gap_of_these_bands_eV": 3.75}, "structure": {"cell": {"a": 25.135, "b": 5.552, "c": 5.558}, "sites": [["Sr", "4a", 0, 0.2479, 0], ["Bi", "8b", 0.1999, 0.2819, 0.0868], ["Ta", "8b", 0.0833, 0.2521, 0.497], ["O", "4a", 0, 0.2068, 0.4828], ["O", "8b", 0.0675, 0.491, 0.7453], ["O", "8b", 0.0836, 0.0133, 0.2252], ["O", "8b", 0.1567, 0.3169, 0.4772], ["O", "8b", 0.2502, 0.0203, 0.2955]], "relaxed_in": "r²SCAN", "starting_structure": "a measured one from the Crystallography Open Database"}, "ground_state": {"method": "r²SCAN", "program": "dft", "energy_above_hull_meV_per_atom": 0, "magnetic_order": "none"}, "notes_on_the_results": {"notes": ["The bands are r²SCAN's, corrected by a fit to HSE06's own levels at 60 k-points. Near the edges the fit misses a point that is left out of it by about 18 meV, on average.", "The bands have a gap of 3.75 eV, against a gap of 2.93 eV in r²SCAN with spin–orbit coupling.", "Within 0.3 eV of their bottom, the conduction bands have minima at Γ (one valley), at the zone-boundary point k = (1, 0, 0) (one valley, 0.09 eV higher) and at a point near k = (1, 0.06, 0) (one valley, with one spin, 0.23 eV higher). Here k is in the reciprocal axes of the conventional cell. Near the valence band's top the fit misses one of HSE06's own levels by 76 meV. Valleys with a barrier of under 15 meV between them count as one. Where the coupling parts the spins, a valley that is named for a point may lie beside it.", "The values without an axis are for grains of all orientations side by side. It can conduct under 5% as well along a as it does at best, so the coefficient there is of little use.", "The remaining notes are on the crystal's structure and ground state.", "Without spin–orbit coupling, a wide gap in r²SCAN of an oxide of Bi is typically within about 10% of the measured edge of absorption."]}, "run_times": {"this_property": ["r²SCAN+SOC single point with band energies, 7 runs (28 atoms, 36 k-points): from 84 s (bands at 6 k-points) to 7.8 min (bands at 57 k-points) on 16 vCPUs, summing to 27 min.", "Gaussian-process model of a hybrid's correction to the bands, 5 runs: 1 to 5 s each on 4 vCPUs (Intel Xeon), summing to 14 s.", "HSE06+SOC single point with band energies, 9 runs (28 atoms, 15 k-points, bands at 6 k-points, light settings): 3.9 to 16 min each on 32 vCPUs, summing to 60 min.", "BoltzTraP2, band interpolation and Boltzmann transport (28 atoms, 40 bands, 214 irreducible k-points): 9 s on 4 vCPUs (Intel Xeon).", "BoltzTraP2, band interpolation and search for valleys (28 atoms, 40 bands, 214 irreducible k-points): 4 s on 4 vCPUs (Intel Xeon).", "Together these used 39 vCPU-hours."]}}